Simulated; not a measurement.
{"material": "amorphous Y₂O₃", "defect": "interstitial Al", "method": "These results are calculated by density functional theory, in the hybrid HSE06 unless a key names another functional. The film is modelled by 6 periodic cells, with no surface, which were chosen from 12 for a low energy and a wide gap. First the learned potential PET-MAD-S 1.6 quenched them from the melt at about 600 K/ps, with springs to keep hot anions from pairing. r²SCAN then aged each by keeping whichever of over 100 local disturbances lowered it, and r²SCAN+rVV10 relaxed it to zero stress. Plain r²SCAN then relaxed its atoms once more. Each site is a random hollow of a cell. The film only relaxes about the defect, and isn't melted or annealed with it, so an impurity that was there during growth may be bonded otherwise. The search can move the defect by a bond or more, and to another place at each charge. Our plane-wave PAW DFT code relaxed each charge at fixed volume and spin, first in r²SCAN (500 eV) from distorted starts and from the neighbouring charges' structures, and then in HSE06 (450 eV) from the best of those, at the k-point (¼, ¼, ¼), with Γ too for the band edges. Spin–orbit coupling and zero-point motion are left out. Charged cells have Kumagai and Oba's correction, and vertical levels that of Gake et al., both in our own code, with the film's dielectric constants from perturbation theory in r²SCAN, at Γ in one to three of its cells.", "known_error": "In our tests, mostly on vacancies, H and main-group guests in oxides and nitrides, a site's thermodynamic level in HSE06 moved by 0.05 eV in VASP at the same structures (root mean square), by 0.2 in a cell four times as large, and by 0.2 with 60% more starts, which moved a mean of six sites by 0.1. Most hardly moved, and a few by 1 eV or more. Those starts moved HSE06's vertical levels by 0.4 eV, and formation energies in both HSE06 and r²SCAN by 0.2, apart from two sites in Si₃N₄. Where we compared them, HSE06's gaps of such cells lay from about 1.5 eV under measured ones (SiO₂ and AlN) to about 1 over (Nb₂O₅), so whether a level near an edge is in a real film's gap isn't settled.", "check_against_measurements": "In HSE06, eleven vertical levels in amorphous oxides were 0.9 eV from measured absorption, photoemission and detrapping energies (root mean square), which misses our bar of 0.6, though an absorption also has the attraction that these leave out. The error in a change was 1.2 eV, against 2.1 for predicting none. HSE06's thermodynamic levels in two silicate glasses failed against redox potentials in melts: under 80% of pairs were in order, and changes were worse than predicting none. A melt compensates each charge and these cells don't, and the errors follow the defect's charge, by about 1 eV for each unit.", "definitions": "A level is the Fermi level at which two relaxed charges are equal in energy, whatever barrier lies between them. A vertical level keeps the atoms of its first charge, and has no attraction between electron and hole. Each method's edges are its own highest filled and lowest empty levels of the same cell with nothing added. They can be tail states, and they and the film's own traps can lie on the miscoordinated atoms that a fast quench leaves. U is the level at which a charge gains an electron less that at which it loses one. It is given only at sites where every carrier is on or beside the defect, and the spin on the Al changes in both steps with no bond between anions made or broken, so its mean needn't be the difference of the mean levels. A carrier counts as spread if under about half of it lies in a sphere of 15 atoms' volume. So small a cell can't hold a shallow, hydrogen-like state. A state with no unpaired electron is spin-restricted. Each method has its own state of each charge, which is the lowest that it found, except that one with a spread carrier has to be 0.7 eV lower to count, and one with a carrier trapped elsewhere 0.5 eV. Charges that weren't tried can be lower, as the film itself can trap further carriers. A bond is any contact within 0.45 Å of the covalent radii's sum that no third atom bridges at over 80°. Formation energies have the Fermi level at the method's own valence edge, and exchange atoms with fcc Al. They leave out what the glass itself gained, where undoing the defect shows a gain. If the Al held all the change, its formal valence would be the charge. An atom's spin or share is that in its Voronoi cell.", "charges_tried": ["+3", "+2", "+1"], "site": "4 of 6", "place_angstrom": [8.78, 5.41, 3.79], "the_host_cells_atoms_by_number_of_bonds_in_r2scan": {"O": {"3": 7, "4": 48, "5": 8}, "Y": {"5": 6, "6": 29, "7": 7}}, "structure_before_relaxing_made_from_the_r2scan_host": {"lattice_angstrom": [[11.594, -0.158, -0.03], [-0.158, 11.712, -0.091], [-0.03, -0.091, 11.628]], "positions_angstrom": {"O1": [4.39, 6.68, 3.9], "O2": [10.88, 5.79, 2.07], "O3": [1.93, 5.05, 7.48], "O4": [9.68, 0.1, 11.37], "O5": [0.72, 8.98, 9.62], "O6": [5.37, 1.79, 9.56], "O7": [0.29, 10.9, 3.52], "O8": [0.18, 8.76, 1.19], "O9": [7.73, 2.77, 11.01], "O10": [10.01, 2.57, 5.03], "O11": [1.14, 5.57, 4.32], "O12": [6.66, 1.87, 1.87], "O13": [0.48, 2.6, 2.66], "O14": [7.68, 0.02, 6.76], "O15": [8.54, 6.79, 9.41], "O16": [3.58, 3.66, 2.06], "O17": [2.38, 5.71, 10.26], "O18": [1.54, 11.53, 9.18], "O19": [6.56, 8.72, 9.88], "O20": [8.72, 8.84, 0.97], "O21": [1.76, 1.7, 5.58], "O22": [1.97, 10.77, 6.44], "O23": [4.76, 10.24, 6.23], "O24": [10.82, 11.15, 5.95], "O25": [6.28, 10.77, 0.53], "O26": [9.21, 3.2, 2.23], "O27": [9.63, 9.56, 9.36], "O28": [0.84, 0.33, 0.73], "O29": [6.23, 0.5, 4.26], "O30": [7.48, 0.05, 9.66], "O31": [5.68, 4.64, 11.5], "O32": [7.42, 6.74, 3.65], "O33": [5.56, 7.8, 0.81], "O34": [5.82, 6.02, 9.13], "O35": [4.19, 10.88, 9.27], "O36": [10.77, 8.25, 3.87], "O37": [3.43, 8.11, 9.63], "O38": [5.31, 9.52, 3.33], "O39": [3.22, 0.29, 3.03], "O40": [2.27, 8.83, 3.68], "O41": [8.28, 9.53, 3.79], "O42": [7.39, 3.72, 4.83], "O43": [11.19, 6.35, 10.61], "O44": [7.76, 6.03, 6.47], "O45": [10.81, 8.04, 6.69], "O46": [4.17, 4.03, 8.59], "O47": [10.67, 3.0, 10.52], "O48": [2.32, 2.97, 11.19], "O49": [10.62, 0.36, 8.65], "O50": [9.75, 0.49, 2.88], "O51": [7.94, 8.93, 6.53], "O52": [10.19, 5.5, 5.2], "O53": [8.29, 3.45, 8.44], "O54": [8.42, 5.64, 0.22], "O55": [2.51, 6.45, 1.53], "O56": [10.79, 5.18, 8.13], "O57": [5.07, 7.06, 6.66], "O58": [4.27, 4.22, 5.29], "O59": [1.73, 2.42, 8.47], "O60": [4.15, 0.89, 0.37], "O61": [2.11, 7.94, 6.68], "O62": [3.02, 9.3, 0.65], "O63": [4.23, 1.31, 7.05], "Y64": [3.68, 6.21, 8.37], "Y65": [5.33, 0.02, 2.38], "Y66": [9.11, 1.6, 9.6], "Y67": [3.55, 0.23, 5.35], "Y68": [3.92, 8.02, 2.21], "Y69": [0.77, 7.26, 2.89], "Y70": [1.0, 4.16, 9.49], "Y71": [9.22, 10.59, 7.34], "Y72": [4.72, 9.48, 10.86], "Y73": [3.13, 3.23, 6.86], "Y74": [3.54, 4.79, 0.21], "Y75": [6.14, 3.82, 9.36], "Y76": [6.92, 7.51, 7.88], "Y77": [3.85, 8.34, 5.41], "Y78": [7.03, 8.42, 2.4], "Y79": [6.1, 5.54, 5.08], "Y80": [0.47, 6.19, 6.41], "Y81": [2.49, 9.68, 8.36], "Y82": [11.37, 10.82, 10.29], "Y83": [10.52, 1.73, 1.11], "Y84": [9.99, 10.01, 2.58], "Y85": [6.73, 6.69, 10.93], "Y86": [9.45, 4.77, 9.9], "Y87": [1.67, 7.62, 11.09], "Y88": [0.85, 0.73, 7.45], "Y89": [3.23, 1.34, 9.87], "Y90": [10.04, 7.06, 0.66], "Y91": [11.47, 1.03, 4.34], "Y92": [8.06, 10.09, 10.83], "Y93": [10.78, 4.19, 3.5], "Y94": [8.01, 1.88, 3.8], "Y95": [0.48, 9.55, 5.36], "Y96": [1.67, 10.49, 1.93], "Y97": [2.44, 1.93, 1.51], "Y98": [6.29, 1.05, 11.37], "Y99": [8.94, 4.13, 6.38], "Y100": [6.71, 10.37, 5.14], "Y101": [7.39, 3.91, 1.21], "Y102": [3.11, 4.91, 3.69], "Y103": [10.52, 7.62, 8.84], "Y104": [9.03, 7.47, 5.1], "Y105": [5.82, 0.15, 8.03], "Al106": [8.78, 5.41, 3.79]}}, "gap_in_hse06_ev": 5.15, "gap_in_r2scan_ev": 4.18, "levels": [{"charges": "+3/+2", "above_valence_edge_in_hse06_ev": 4.45, "below_conduction_edge_in_hse06_ev": 0.7, "above_valence_edge_in_r2scan_ev": 3.65}, {"charges": "+2/+1", "above_valence_edge_in_hse06_ev": 3.39, "below_conduction_edge_in_hse06_ev": 1.76, "above_valence_edge_in_r2scan_ev": 2.76}, {"charges": "+3/+1", "above_valence_edge_in_hse06_ev": 3.92, "below_conduction_edge_in_hse06_ev": 1.23, "above_valence_edge_in_r2scan_ev": 3.2}], "vertical_levels": [{"from_charge": "+2", "to_charge": "+3", "above_valence_edge_in_hse06_ev": 1.55, "below_conduction_edge_in_hse06_ev": 3.6}, {"from_charge": "+2", "to_charge": "+1", "above_valence_edge_in_hse06_ev": 4.71, "below_conduction_edge_in_hse06_ev": 0.44}, {"from_charge": "+1", "to_charge": "+2", "above_valence_edge_in_hse06_ev": 2.07, "below_conduction_edge_in_hse06_ev": 3.08}], "u_by_charge_in_hse06_ev": {"+2": -1.06}, "states_in_hse06": [{"charge": "+3", "unpaired_electrons": 0, "lowest_of_the_charges_tried_at_fermi_levels": "below 3.92 eV", "formation_energy_in_r2scan_ev": -8.88, "correction_included_in_hse06_ev": 1.01, "bonds_of_the_added_Al": "O at 1.73, O at 1.76, O at 1.78, O at 1.79 Å", "other_minima": [{"uncorrected_energy_over_this_in_hse06_ev": 0.28, "unpaired_electrons": 0}], "unpaired_electrons_tried_in_either_method": [0], "starts": {"HSE06": 2, "r²SCAN": 12}, "largest_force_ev_per_angstrom": 0.013, "relaxed_positions_of_atoms_that_moved_over_0.15_angstrom": {"O1": [4.38, 6.68, 4.06], "O2": [11.05, 5.74, 1.98], "O3": [2.01, 4.96, 7.62], "O6": [5.17, 1.94, 9.52], "O26": [8.85, 3.85, 2.63], "O29": [6.42, 0.49, 4.15], "O32": [7.65, 6.58, 3.41], "O42": [7.35, 3.92, 4.83], "O45": [10.88, 7.91, 6.6], "O46": [4.87, 4.36, 7.55], "O50": [9.74, 0.65, 2.79], "O52": [9.78, 5.47, 4.77], "O56": [10.71, 5.13, 7.93], "O57": [5.07, 7.18, 6.77], "O58": [4.05, 3.98, 5.04], "O59": [1.89, 2.36, 8.54], "O61": [2.25, 7.76, 6.88], "O63": [4.27, 1.28, 6.88], "Y70": [1.08, 4.05, 9.59], "Y75": [6.17, 3.86, 9.22], "Y79": [5.68, 5.28, 5.66], "Y80": [0.66, 6.18, 6.52], "Y83": [10.79, 1.59, 0.95], "Y89": [3.14, 1.18, 10.04], "Y93": [11.01, 4.17, 3.44], "Y97": [2.56, 1.95, 1.61], "Y99": [9.06, 4.21, 6.53], "Y101": [7.27, 3.91, 1.05], "Y102": [3.05, 5.02, 3.6], "Y104": [9.04, 7.62, 5.16], "Al106": [8.3, 5.04, 3.85]}}, {"charge": "+2", "unpaired_electrons": 1, "carriers": "on or beside the defect", "formation_energy_in_r2scan_ev": -5.23, "correction_included_in_hse06_ev": 0.49, "bonds_of_the_added_Al": "O at 1.73, O at 1.77, O at 1.79, Y at 3.11 Å", "atoms_with_most_spin": [{"atom": "Al106", "spin": 0.47}, {"atom": "Y101", "spin": 0.16, "from_the_added_atom_angstrom": 3.1, "bonds": "O at 2.12, O at 2.23, O at 2.23, O at 2.25, O at 2.25, Al at 3.11 Å"}], "unpaired_electrons_tried_in_either_method": [1], "starts": {"HSE06": 2, "r²SCAN": 16}, "largest_force_ev_per_angstrom": 0.023, "relaxed_positions_of_atoms_that_moved_over_0.15_angstrom": {"O1": [4.23, 6.67, 4.14], "O2": [11.02, 5.77, 1.89], "O3": [1.99, 4.98, 7.67], "O6": [5.16, 1.93, 9.5], "O9": [7.63, 2.71, 10.81], "O10": [9.96, 2.69, 4.94], "O11": [0.95, 5.6, 4.4], "O17": [2.52, 5.65, 10.32], "O26": [9.27, 3.15, 2.09], "O29": [6.43, 0.51, 4.12], "O32": [7.3, 6.91, 3.76], "O42": [7.28, 3.97, 4.62], "O43": [11.24, 6.29, 10.43], "O45": [10.89, 7.95, 6.59], "O46": [4.86, 4.39, 7.56], "O52": [9.56, 5.53, 4.53], "O54": [8.52, 5.56, 0.04], "O56": [10.61, 5.21, 7.73], "O57": [5.05, 7.22, 6.8], "O58": [3.99, 4.01, 5.07], "O59": [1.91, 2.37, 8.56], "O61": [2.24, 7.79, 6.92], "O63": [4.29, 1.31, 6.86], "Y70": [1.12, 4.04, 9.67], "Y71": [9.14, 10.75, 7.38], "Y75": [6.19, 3.85, 9.22], "Y79": [5.61, 5.35, 5.64], "Y80": [0.67, 6.19, 6.52], "Y86": [9.52, 4.83, 9.72], "Y89": [3.15, 1.18, 10.05], "Y93": [10.85, 4.16, 3.32], "Y94": [8.04, 1.9, 3.64], "Y101": [7.45, 3.85, 1.01], "Y102": [2.94, 4.98, 3.62], "Y104": [8.99, 7.68, 5.17], "Al106": [7.98, 5.31, 3.71]}}, {"charge": "+1", "unpaired_electrons": 0, "carriers": "on or beside the defect", "lowest_of_the_charges_tried_at_fermi_levels": "above 3.92 eV", "formation_energy_in_r2scan_ev": -2.47, "correction_included_in_hse06_ev": 0.16, "bonds_of_the_added_Al": "O at 1.78, O at 1.83, O at 1.85, Y at 3.05 Å", "unpaired_electrons_tried_in_either_method": [0, 2], "starts": {"HSE06": 2, "r²SCAN": 33}, "largest_force_ev_per_angstrom": 0.023, "relaxed_positions_of_atoms_that_moved_over_0.15_angstrom": {"O1": [4.21, 6.71, 4.11], "O2": [11.13, 5.71, 1.84], "O3": [2.02, 5.0, 7.65], "O6": [5.18, 1.94, 9.45], "O9": [7.63, 2.68, 10.78], "O10": [9.94, 2.66, 4.91], "O11": [0.95, 5.58, 4.4], "O12": [6.7, 1.85, 1.72], "O15": [8.62, 6.92, 9.4], "O17": [2.53, 5.65, 10.31], "O26": [9.28, 3.1, 2.07], "O29": [6.42, 0.47, 4.09], "O32": [7.13, 6.88, 4.17], "O34": [5.8, 6.1, 9.27], "O42": [7.32, 4.01, 4.54], "O43": [11.24, 6.32, 10.42], "O44": [7.73, 6.0, 6.66], "O46": [4.88, 4.42, 7.57], "O47": [10.73, 3.09, 10.29], "O51": [7.98, 9.03, 6.65], "O52": [9.55, 5.55, 4.53], "O54": [8.55, 5.45, -0.14], "O56": [10.63, 5.2, 7.65], "O57": [5.06, 7.25, 6.8], "O58": [4.05, 4.06, 5.06], "O59": [1.96, 2.38, 8.52], "O61": [2.25, 7.82, 6.9], "O63": [4.33, 1.33, 6.8], "Y70": [1.15, 4.04, 9.64], "Y71": [9.12, 10.79, 7.41], "Y75": [6.22, 3.87, 9.21], "Y78": [7.03, 8.25, 2.47], "Y79": [5.7, 5.44, 5.58], "Y80": [0.68, 6.2, 6.5], "Y83": [10.56, 1.55, 1.17], "Y86": [9.55, 4.85, 9.6], "Y89": [3.18, 1.19, 10.03], "Y90": [10.01, 6.9, 0.56], "Y93": [10.82, 4.16, 3.3], "Y94": [8.01, 1.91, 3.63], "Y98": [6.24, 1.06, 11.22], "Y101": [7.49, 3.87, 0.99], "Y102": [2.95, 4.99, 3.62], "Y104": [9.02, 7.65, 5.26], "Al106": [7.96, 5.42, 3.58]}}]}